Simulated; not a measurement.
{"title": "Diffusion of Cu through NbSi₂, by Nb vacancies", "series": ["Cu in silicides, on a metal's site", "Guests in NbSi₂, on the Nb site"], "method": "Plane-wave PAW DFT in our DFT code, in a neutral periodic cell of the ideal crystal, of fixed size, at 0 K, with no zero-point energy or spin–orbit coupling. The learned potential PET-OMat-S 1.0 proposed starting structures, and gives none of the values. r²SCAN relaxed them with quicker settings: a 2×2×2 k-mesh, a smearing of 0.2 eV, coarser grids, larger cores for a host's late metals, and plane waves that fade out around 390 eV. r²SCAN's energies are single points at those structures, on a 5×5×5 mesh (interpolated from a coarser one) with that cutoff at 450 eV and a search for lower electronic and magnetic states, and are extrapolated from a smearing of 0.1 eV to none. PBEsol, RPBE and optB86b-vdW gave single points on the coarse mesh, with spin only where r²SCAN has moments and with those structures stretched to each one's own lattice, and take r²SCAN's correction for the mesh.", "search": "The potential found 24 forms and tried 127 paths between them. r²SCAN then made 23 relaxations, screened the saddles that could matter by single points, and made 14 climbing-image elastic bands, from bent starts. No saddle's vibrations were calculated. The search allows one vacancy, within 5.9 Å of the guest, and at most one host atom on a wrong site, so it leaves out clusters of vacancies. This is diffusion through the perfect lattice, while in a real film grain boundaries are often much faster.", "definitions": "The migration barrier is the highest saddle of the lowest path found on which the guest can travel without end, over the defect's lowest form. The pair has to travel as a whole, so the vacancy must also get round the guest, or leave it and come back. A binding energy is positive where the two attract. The activation energies are the highest saddle over the lone guest on its site, with and without the cost of making the vacancy, and hold at low temperature while few guests are paired. But where a vacancy costs less than the binding energy, most guests on these sites are paired in equilibrium, so the one with equilibrium vacancies counts from the pair, and equals the migration barrier. Clusters aren't allowed for. A guest that prefers another sort of site has to pay that difference too. A removed host atom goes to a reservoir at either of two limits. Each is where the host meets that pure element (body-centred cubic Nb; diamond-cubic Si) or, if that comes first, where the other element's vacancies cost nothing. Each method has its own limits, which are named as in r²SCAN. These are outer bounds, which ignore antisites, the host's other compounds and any that the guest would form. A relaxation volume is by how much the defect would swell the crystal at a fixed shape (which the bulk modulus also assumes), and directions are on the conventional cell's three axes.", "known_errors": "Against measurements, the main method's activation energies with equilibrium vacancies, taken at a pure element's chemical potential or midway between the two and not at these records' narrower limits, were 51% off on average (2.25 eV, and at worst 101% too high, for Mo in MoSi₂) for 10 cases in TiC, ZrC, NbC, NiAl, MoSi₂, TiSi₂, CoSi₂ and TiN, and 9 were too high. That misses our mark for the values. The other functionals erred alike. The cell's size and the search's limits explain a part. The rest, which wasn't tested, is probably that real samples are off stoichiometry, and diffuse by clusters of defects or along boundaries. So diffusion in a real film may be many decades faster. The barrier wasn't checked apart from the other terms. In tests, a final mesh 1.6 times as dense moved 9 barriers by 0.01 eV on average (0.4% of their size, and 0.03 eV at most), and 21 vacancies' formation energies by 0.03 eV on average (1.4% of their size, and 0.13 eV at most). Cells of twice the size moved 14 barriers by 0.09 eV on average (3.0% of their size, and 0.39 eV at most), and 12 vacancies' formation energies by 0.07 eV on average (2.3% of their size, and 0.29 eV at most). VASP in our DFT code's place moved 7 barriers by 0.01 eV on average (0.3% of their size, and 0.02 eV at most), and 4 vacancies' formation energies by 0.01 eV on average (0.3% of their size, and 0.02 eV at most). The search can miss a lower path or form. Of 53 routes that a test searched again, twice as hard and with other potentials, 4 ended with a saddle or a resting form over 0.1 eV lower, and 2 with one that much higher, by up to 23% of the barrier. Binding energies are less sure in proportion. The denser mesh moved 7 of them by 0.03 eV on average (9% of their size, and 0.06 eV at most), and the larger cells moved 10 by 0.04 eV (10%, and 0.14 eV at most).", "doubts": ["Some of these results are doubtful; see the notes after them."], "host": {"name": "NbSi₂", "structure": "CrSi₂ type", "space_group": "P6_222 (180)", "r²SCAN lattice constants, Å": [4.795, 4.795, 6.582], "r²SCAN bulk modulus, GPa": 185, "supercell": "162 sites, at least 13.16 Å from their images", "formation energy, eV per atom": {"r²SCAN": -0.54, "PBEsol": -0.66, "RPBE": -0.53, "optB86b-vdW": -0.53}, "r²SCAN mean Bader charges, e": {"Nb": 0.9, "Si": -0.45}, "r²SCAN chemical potentials, in eV from the pure elements'": {"Nb-rich": {"Nb": 0.0, "Si": -0.8}, "Si-rich": {"Nb": -1.61, "Si": 0.0}}}, "values": {"migration barrier, eV": {"r²SCAN": 4.49, "PBEsol": 4.51, "RPBE": 4.3, "optB86b-vdW": 4.29}, "vacancy's formation energy, eV": {"against pure Nb": {"r²SCAN": 3.97, "PBEsol": 3.84, "RPBE": 3.58, "optB86b-vdW": 3.65}, "Nb-rich": {"r²SCAN": 3.97, "PBEsol": 3.84, "RPBE": 3.58, "optB86b-vdW": 3.65}, "Si-rich": {"r²SCAN": 2.36, "PBEsol": 1.87, "RPBE": 2.0, "optB86b-vdW": 2.05}}, "activation energy with equilibrium vacancies, eV": {"Nb-rich": {"r²SCAN": 8.31, "PBEsol": 8.25, "RPBE": 7.77, "optB86b-vdW": 7.82}, "Si-rich": {"r²SCAN": 6.71, "PBEsol": 6.28, "RPBE": 6.19, "optB86b-vdW": 6.22}}, "binding energy of the lowest pair, eV": {"r²SCAN": 0.14, "PBEsol": 0.1, "RPBE": 0.12, "optB86b-vdW": 0.12}, "activation energy at a fixed concentration of vacancies, eV": {"r²SCAN": 4.34, "PBEsol": 4.41, "RPBE": 4.19, "optB86b-vdW": 4.17}, "r²SCAN binding energy of a pair 4.79 Å apart, partly with the quicker settings, eV": 0.0, "the path's highest hop that moves the guest": {"in which": "the guest moves 4.58 Å", "its top over the lowest pair, eV": {"r²SCAN": 3.85, "PBEsol": 4.32, "RPBE": 3.92, "optB86b-vdW": 3.97}}, "directions": "That barrier is for travel in all three dimensions.", "agreement": "r²SCAN, PBEsol, RPBE and optB86b-vdW put the migration barrier from 4.29 to 4.51 eV, a spread of 5% of r²SCAN's value."}, "rates": {"about": "Each is log₁₀ of a rate in s⁻¹, as ν exp(−E/kT) with that functional's energy. ν is 4.7 THz, the frequency in a sine-shaped well of the limiting hop's r²SCAN height, length and mass. That leaves out the entropy and the number of equivalent hops, which can add two or more decades, and an error of 0.1 eV is 0.75 decades at 400 °C.", "one pair's passages over the highest saddle": {"100 °C": {"r²SCAN": -47.9, "PBEsol": -48.3, "RPBE": -45.4, "optB86b-vdW": -45.2}, "400 °C": {"r²SCAN": -20.9, "PBEsol": -21.1, "RPBE": -19.5, "optB86b-vdW": -19.4}, "800 °C": {"r²SCAN": -8.4, "PBEsol": -8.5, "RPBE": -7.5, "optB86b-vdW": -7.5}}}, "the lowest form, in r²SCAN": {"form": "The guest is on a site of Nb, 0.31 Å from its centre. Empty site: Nb (4.9 Å from the guest).", "guest's nearest atoms' distances, Å": {"Si": [2.51, 2.51, 2.56, 2.59, 2.62, 2.68, 2.73, 2.84, 3.13, 3.19], "Nb": [3.03, 3.12]}, "guest's Bader charge, e": 0.05, "guest's Bader volume, Å³": 12.3, "guest's moment, μB": 0.0, "relaxation volume, Å³": -6.5, "atoms around the guest (x y z from it, Å)": "Si 1.08 -0.33 -2.24; Si -1.26 -0.33 2.15; Si 2.34 -1.04 -0.01; Si 1.09 0.95 2.15; Si -0.07 -2.62 -0.03; Si -2.47 -1.04 -0.04; Si -1.31 1.01 -2.17; Si 2.32 1.63 -0.05; Nb 1.13 -1.78 2.17; Nb -1.28 -1.77 -2.23; Si -2.57 1.78 -0.18; Si -0.08 3.19 -0.03; Nb 1.13 2.38 -2.23; Nb -1.27 2.38 2.17"}, "the highest saddle, in r²SCAN": {"on a hop in which": "an atom of Nb moves 3.29 Å", "guest's nearest atoms' distances, Å": {"Si": [2.22, 2.29, 2.42, 2.45, 2.52, 2.68], "Nb": [2.65]}, "guest's Bader charge, e": -0.4, "guest's Bader volume, Å³": 12.6, "guest's moment, μB": 0.0, "relaxation volume, Å³": 4.0, "atoms around the guest (x y z from it, Å)": "Si -0.65 1.15 -1.78; Si -1.36 -0.10 1.84; Si 1.16 1.21 1.74; Si -0.06 -2.41 -0.42; Si 2.35 -0.78 -0.42; Nb 1.16 -1.58 1.79; Si -2.50 -0.85 -0.45; Si 1.21 -0.05 -2.72; Si 2.35 1.87 -0.49; Nb -1.23 -1.40 -2.63; Nb -1.26 2.60 1.68; Si -2.65 2.08 -0.59"}, "path": {"about": "Energies here are r²SCAN's with the quicker settings, over form A, which is the lowest with the final ones. These hops can be repeated without end, and each round advances the guest by 2.4 Å along [0 1 0] on average.", "forms": {"A": {"energy, eV": 0.0, "form": "The guest is on a site of Nb, 0.31 Å from its centre. Empty site: Nb (4.9 Å from the guest)."}, "B": {"energy, eV": 0.14, "form": "The guest is on a site of Nb, 0.25 Å from its centre. Empty site: Nb (5.0 Å from the guest)."}, "C": {"energy, eV": 0.19, "form": "The guest is on a site of Nb, 0.22 Å from its centre. Empty site: Nb (4.8 Å from the guest)."}}, "hops": [{"from": "A", "to": "B", "in which": "an atom of Nb moves 3.3 Å", "top, eV": 4.33}, {"from": "B", "to": "B", "in which": "the guest moves 5.26 Å", "top, eV": 1.93}, {"from": "B", "to": "A", "in which": "an atom of Nb moves 3.3 Å", "top, eV": 4.33}, {"from": "A", "to": "C", "in which": "an atom of Nb moves 3.29 Å", "top, eV": 4.53}, {"from": "C", "to": "C", "in which": "the guest moves 4.58 Å", "top, eV": 3.89}, {"from": "C", "to": "A", "in which": "an atom of Nb moves 3.29 Å", "top, eV": 4.53}]}, "notes_on_the_results": {"doubts": ["A host atom's hop limits the path, and atoms can take wrong sites well under its top. Cycles with two host atoms on wrong sites weren't tried, so the barrier is an upper bound."]}, "run_times": ["r²SCAN relaxation of the perfect supercell, in our DFT code (162 atoms): 75 s on 16 vCPUs (AMD EPYC).", "r²SCAN single points at the full cutoff, on the fine mesh with a search for lower electronic states, and on the coarse mesh, in our DFT code, 10 runs (161 to 162 atoms): 35 to 45 s each on one H100.", "single points in PBEsol, RPBE, optB86b-vdW, in our DFT code, 4 runs (161 to 162 atoms): 11 to 56 s each on one H100.", "relaxations of a reference crystal or molecule in each functional, in our DFT code, 8 runs (1 to 9 atoms): 4 to 49 s each on 8 vCPUs (AMD EPYC, AMD EPYC 9755).", "a search for forms and paths with the learned potential PET-OMat-S 1.0, which only proposes structures (161 atoms): 2,052 s on 8 vCPUs (Intel Xeon).", "a stretch of the search for the lowest path, which is many r²SCAN relaxations and elastic bands, in our DFT code (161 atoms): 589 s on one H100.", "a search for single sites' forms with the learned potential PET-OMat-S 1.0, which only proposes structures, 2 runs (161 to 162 atoms): 87 to 411 s each on 4 vCPUs (AMD EPYC, Intel Xeon).", "r²SCAN relaxations of one site, in our DFT code, 2 runs (161 to 162 atoms): 216 to 396 s each on 8 vCPUs (AMD EPYC, AMD EPYC 9755)."]}